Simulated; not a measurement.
{"formula": "Sc6GeC2S3", "space_group": "C2/m", "property": "Bader charges", "method": {"name": "r²SCAN, with Bader's analysis of the density", "program": "our DFT code", "known_error": "In our tests on over 100 crystals, our DFT code's and VASP's mean charges of an element differed by 0.01 e in the median, and by about 0.3 e at most, in perchlorates, where our DFT code's match a calculation with all the electrons."}, "notes": ["Sites are numbered by element in the order of the structure's list, and are given only where an element's atoms differ by 0.05 e or more.", "A Bader charge is not an oxidation state: in a salt it's usually smaller, and in an alloy it also counts how the atoms share the space.", "Our own script averages the atoms' charges, and gives any maximum of the density on a bond between two like atoms of a non-metal or metalloid to those atoms.", "Electrons between the atoms, as in an electride, count as an atom's unless the density has a maximum there."], "structure": {"cell": {"a": 15.865, "b": 3.529, "c": 7.379, "beta": 103.94}, "sites": [["Sc", "4i", 0.1715, 0, 0.1244], ["Sc", "4i", 0.1788, 0, 0.5622], ["Sc", "4i", 0.4825, 0, 0.7343], ["Ge", "2a", 0, 0, 0], ["C", "4i", 0.3285, 0, 0.6571], ["S", "2c", 0, 0, 0.5], ["S", "4i", 0.3356, 0, 0.1694]], "relaxed_in": "r²SCAN", "starting_structure": "a calculated one from the Alexandria database"}, "values": {"mean_charges_e": {"Sc": 1.72, "Ge": -1.69, "C": -2.19, "S": -1.43}, "charges_of_unlike_sites_e": {"Sc1": 1.75, "Sc2": 1.77, "Sc3": 1.65}, "mean_basin_volumes_Å3": {"Sc": 10.3, "Ge": 26.6, "C": 19.1, "S": 24.7}}, "ground_state": {"method": "r²SCAN", "program": "our DFT code", "energy_above_hull_meV_per_atom": 69, "magnetic_order": "none"}, "run_times": {"this_property": ["Our DFT code, r²SCAN single point with Bader charges (12 atoms, 525 k-points): 14 s on 16 vCPUs (AMD EPYC)."]}}